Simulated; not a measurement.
{"formula": "Tl5RhO4", "space_group": "C2/m", "property": "relaxed structure and formation energy", "method": {"name": "r²SCAN+rVV10", "program": "our DFT code", "known_error": "On layered crystals in our tests, it missed measured formation enthalpies by 0.08 eV per atom and volumes by 1.9% on average. Its competing phases and elements may have used any of our builds. Put on one zero, their energies agreed within 0.13 meV per atom in nine of ten, but about one magnetic run in fifty ended in another state."}, "notes": ["A learned potential took the relaxation's first steps, and DFT finished it. No distortion of lower symmetry was looked for, except any that an order of spins or orbitals brings, so the crystal may be unstable against one.", "The values with spin–orbit coupling rest on a further run, with no atom moved. All the others leave it out. In our tests on six compounds, our DFT code and VASP differed by 0.01 eV per atom on average in the coupling's effect on the formation energy.", "The hull is built from a list of measured and predicted phases of these elements, in the same method. Most of those were relaxed by a learned potential and then loosely by DFT, which in a few left the potential's cell as it was.", "In our tests the cohesive energies of 22 transition metals missed by 0.4 eV per atom on average, and a compound carries its elements' errors in proportion.", "Without spin–orbit coupling, which lowers free atoms of Tl, Pb, Bi and Po, the cohesive energy is too high.", "The states at the Fermi level are averaged over about 0.1 eV.", "A label such as Tl1 counts that element's sites, in the structure's order.", "The formation energy is relative to hcp Tl, fcc Rh and O₂ molecules.", "Our list of phases has no other structure of this formula, so none was compared."], "structure": {"cell": {"a": 15.693, "b": 3.275, "c": 7.448, "beta": 101.75}, "sites": [["Tl", "2a", 0, 0, 0], ["Tl", "4i", 0.3393, 0, 0.1933], ["Tl", "4i", 0.3443, 0, 0.6717], ["Rh", "2c", 0, 0, 0.5], ["O", "4i", 0.1332, 0, 0.554], ["O", "4i", 0.4991, 0, 0.3271]], "relaxed_in": "r²SCAN+rVV10", "before_relaxation": {"source": "a calculated one from the Alexandria database", "space_group": "C2/m", "cell": {"a": 16.307, "b": 3.345, "c": 7.723, "beta": 101.55}, "sites": [["Tl", "2a", 0, 0, 0], ["Tl", "4i", 0.3429, 0, 0.2019], ["Tl", "4i", 0.3476, 0, 0.6693], ["Rh", "2c", 0, 0, 0.5], ["O", "4i", 0.1294, 0, 0.5515], ["O", "4i", 0.4992, 0, 0.3327]]}}, "values": {"formation_energy_eV_per_atom": -0.725, "energy_above_hull_meV_per_atom": 23, "cohesive_energy_eV_per_atom": 3.62, "band_gap_eV": 0.0, "states_at_fermi_level_per_eV_per_atom": 0.24, "unenhanced_sommerfeld_coefficient_mJ_per_K2_per_mol_of_atoms": 0.56, "density_g_per_cm3": 10.54, "volume_Å3_per_atom": 18.74, "magnetic_order": "none", "formation_energy_with_spin_orbit_eV_per_atom": -0.673, "band_gap_with_spin_orbit_eV": 0.0, "states_at_fermi_level_with_spin_orbit_per_eV_per_atom": 0.28, "dimensions_of_bonding": 2, "is_polar": false, "nearest_neighbours_Å": {"Rh–O": 2.05, "Tl–O": 2.42}, "neighbours": {"Tl1": "4 O at 2.94 Å and 10 Tl (2 at 3.27, 4 at 3.49 and 4 at 3.55 Å)", "Tl2": "3 O (2 at 2.47 and 1 at 2.50 Å), 7 Tl (2 at 3.27, 3 at 3.55 and 2 at 3.63 Å) and 2 Rh at 3.45 Å", "Tl3": "3 O (2 at 2.42 and 1 at 2.46 Å), 7 Tl at 3.27 to 3.63 Å and 2 Rh at 3.40 Å", "Rh": "6 O (2 at 2.05 and 4 at 2.08 Å) [RhO₆ octahedron, angles 76 to 104°]", "O1": "1 Rh at 2.05 Å and 4 Tl (2 at 2.42 and 2 at 2.47 Å)", "O2": "2 Rh at 2.08 Å (104° apart) and 4 Tl (1 at 2.46, 1 at 2.50 and 2 at 2.94 Å)"}, "shortest_distances_of_other_pairs_Å": {"Rh–Rh": 3.27}, "lowest_mixture_of_other_formulas": [{"formula": "Tl3RhO3", "space_group": "P2_1/m", "share_of_atoms": 0.7, "formation_energy_eV_per_atom": -0.777, "structure_is_by_analogy": true}, {"formula": "Tl2O", "space_group": "R-3m", "share_of_atoms": 0.3, "formation_energy_eV_per_atom": -0.68, "structure_is_from": "the Materials Project"}], "energy_above_that_mixture_meV_per_atom": 23}, "notes_on_the_results": {"notes": ["Through its 4 O, Tl1 shares edges with 2 Tl and 2 Rh, and corners with 8 Tl (Tl–O–Tl 80 to 81°) and 4 Rh. Through their 3 O, Tl2 and Tl3 each share edges with 1 Tl and 2 Rh, and corners with 7 Tl (Tl–O–Tl 80 to 162°). Through its 6 O, Rh shares edges with 10 Tl and 2 Rh, and corners with 4 Tl.", "The strongest bonds, judged by their lengths, form layers, and the shortest contact between those is Tl–O at 3.25 Å.", "No lower state came from starting with parallel or opposed spins.", "It has no gap, as the valence and conduction bands overlap, by at least 0.48 eV.", "With spin–orbit coupling it has no gap, as the valence and conduction bands overlap by at least 0.37 eV. Without it there is none, as they overlap by at least 0.48 eV. The two overlaps come from different k-points, so a change in them needn't all be the coupling's."]}, "run_times": {"relaxation_and_ground_state": ["The learned potential PET-MAD, first guess at the structure, which DFT may not use (10 atoms): 15 s on 4 vCPUs (AMD EPYC).", "Our DFT code, r²SCAN+rVV10 single point, 2 runs (10 atoms): 15 s (192 k-points, light settings) and 28 s (60 k-points, spin-polarised) on 4 vCPUs (Intel Xeon).", "Our DFT code, r²SCAN+rVV10 single point, 7 runs (spin-polarised, light settings): from 8 s (10 atoms, 192 k-points) to 22 s (20 atoms, 96 k-points) on 16 vCPUs (Intel Xeon), summing to 1.7 min.", "Our DFT code, r²SCAN+rVV10 relaxation, 2 runs (10 atoms): 19 s (192 k-points, 8 steps) and 23 s (576 k-points, 4 steps) on 16 vCPUs (Intel Xeon).", "Our DFT code, r²SCAN+rVV10 single point with band energies, 3 runs (10 atoms, 288 k-points): from 9 s (bands at 30 k-points) to 16 s (bands at 341 k-points) on 16 vCPUs (Intel Xeon), summing to 38 s.", "Our DFT code, r²SCAN+rVV10 single point with density of states (10 atoms, 108 k-points, 864-point k-mesh for the density of states): 9 s on 16 vCPUs (Intel Xeon).", "Our DFT code, r²SCAN+rVV10+SOC single point with density of states (10 atoms, 108 k-points, 864-point k-mesh for the density of states): 29 s on 16 vCPUs (Intel Xeon).", "Our DFT code, r²SCAN+rVV10+SOC single point with band energies (10 atoms, 108 k-points, bands at 13 k-points): 12 s on 16 vCPUs (Intel Xeon).", "Together these used 65 vCPU-minutes."]}}